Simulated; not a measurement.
{"series": "recombinative desorption, as the site changes (reaction: Br* + H* → HBr(g); crystal: Si; face: (001)-2×1; cover of the other sites: H; site's atoms: Ge and Ge)", "what_changes": "the site", "about": "These values are gathered from the members' own records, and the series may have further members that aren't given here. A pair of members is compared in the methods that have both. The methods disagree on it if two put it in opposite orders, each by more than any stated margin, and it's otherwise too close to tell if one is within that margin. Signs are counted likewise. A percentage is null where the mean size is within the margin. Agreement between methods doesn't show that they're right.", "quantities": [{"quantity": "the largest rise on the whole way from the reactants to the products, any desorption included, in eV", "methods_and_checks": [{"for": ["at facing atoms of two dimer rows (Ge–Br and Ge–H)", "at neighbouring atoms of two dimers in one row (Ge–Br and Ge–H)"], "about": "Plane-wave PAW DFT on slabs in the DFT code, with no zero-point terms. A learned potential proposed the structures, r²SCAN+rVV10 converged them, and any other method is a single point on those. This sort of step missed our check against measurements. Against 6 measured barriers to the desorption of H₂ from Si, Ge and diamond, and of HCl and HBr from Ge, with zero-point terms added and the lowest of our mechanisms for each, r²SCAN+rVV10 was off by 0.33 eV on average (15% of their mean size), and too high in 4. On the same structures the error was 0.34 eV (15%) in HSE06-D3(BJ), 0.43 eV (19%) in rev-vdW-DF2, 0.49 eV (21%) in RPBE. Of 8 differences over 0.3 eV between those cases, r²SCAN+rVV10 had the right sign in 8, and was off by 0.63 eV (39%) on average. Most of the references rest on desorption peaks with an assumed prefactor, and are uncertain by about 15%. The largest misses, on diamond, are each for one mechanism. RPBE has no dispersion term, so can put a state that dispersion binds, as it does a large adsorbed molecule, far too high. The methods' agreement is therefore also counted without it."}, {"for": ["at the two atoms of one dimer (Ge–Br and Ge–H)"], "about": "Plane-wave PAW DFT on slabs in the DFT code, with no zero-point terms. A learned potential proposed the structures, r²SCAN+rVV10 converged them, and any other method is a single point on those. This sort of step missed our check against measurements. Against 6 measured barriers to the desorption of H₂ from Si, Ge and diamond, and of HCl and HBr from Ge, with zero-point terms added and the lowest of our mechanisms for each, r²SCAN+rVV10 was off by 0.33 eV on average (15% of their mean size), and too high in 4. On the same structures the error was 0.34 eV (15%) in HSE06-D3(BJ), 0.43 eV (19%) in rev-vdW-DF2, 0.49 eV (21%) in RPBE. Of 8 differences over 0.3 eV between those cases, r²SCAN+rVV10 had the right sign in 8, and was off by 0.63 eV (39%) on average. Most of the references rest on desorption peaks with an assumed prefactor, and are uncertain by about 15%. The largest misses, on diamond, are each for one mechanism. RPBE has no dispersion term, so can put a state that dispersion binds, as it does a large adsorbed molecule, far too high. The methods' agreement is therefore also counted without it. A value “on a cluster” is a hybrid's on the slab, corrected to the named method on a cluster that is cut from it, and so isn't independent of that hybrid's."}], "members": [{"member": "at facing atoms of two dimer rows (Ge–Br and Ge–H)", "note": "No saddle was found, and the barrier is unknown."}, {"member": "at neighbouring atoms of two dimers in one row (Ge–Br and Ge–H)", "note": "No saddle was found.", "r²SCAN+rVV10": 2.57, "HSE06-D3(BJ)": 2.65, "rev-vdW-DF2": 2.42, "RPBE": 2.07}, {"member": "at the two atoms of one dimer (Ge–Br and Ge–H)", "note": "Its own record lists a doubt.", "r²SCAN+rVV10": 2.4, "CCSD(T) on a cluster": 2.4, "HSE06-D3(BJ)": 2.42, "rev-vdW-DF2": 2.07, "RPBE": 1.72, "ωB97M-V": 2.48}], "agreement": {"margin": 0.03, "all methods but RPBE and CCSD(T) on a cluster": {"on_each_member's_sign": {"agree": 2, "disagree": 0}, "on_each_pair's_order": {"agree": 1, "disagree": 0}}, "all methods": {"on_each_member's_sign": {"agree": 2, "disagree": 0}, "on_each_pair's_order": {"agree": 1, "disagree": 0}}, "HSE06-D3(BJ) against r²SCAN+rVV10": {"on_each_member's_sign": {"agree": 2, "disagree": 0}, "on_each_pair's_order": {"agree": 1, "disagree": 0}, "mean_difference": 0.05, "mean_absolute_difference_as_percent_of_the_mean_size": 2.0, "mean_absolute_difference_in_changes_between_members_as_percent_of_their_mean_size": 35.3}, "rev-vdW-DF2 against r²SCAN+rVV10": {"on_each_member's_sign": {"agree": 2, "disagree": 0}, "on_each_pair's_order": {"agree": 1, "disagree": 0}, "mean_difference": -0.24, "mean_absolute_difference_as_percent_of_the_mean_size": 9.7, "mean_absolute_difference_in_changes_between_members_as_percent_of_their_mean_size": 105.9}, "RPBE against r²SCAN+rVV10": {"on_each_member's_sign": {"agree": 2, "disagree": 0}, "on_each_pair's_order": {"agree": 1, "disagree": 0}, "mean_difference": -0.59, "mean_absolute_difference_as_percent_of_the_mean_size": 23.7, "mean_absolute_difference_in_changes_between_members_as_percent_of_their_mean_size": 105.9}}}, {"quantity": "the reaction energy, in eV", "methods_and_checks": [{"for": ["at facing atoms of two dimer rows (Ge–Br and Ge–H)", "at neighbouring atoms of two dimers in one row (Ge–Br and Ge–H)"], "about": "Plane-wave PAW DFT on slabs in the DFT code, with no zero-point terms. A learned potential proposed the structures, r²SCAN+rVV10 converged them, and any other method is a single point on those. This sort of step missed our check against measurements. Against 6 measured barriers to the desorption of H₂ from Si, Ge and diamond, and of HCl and HBr from Ge, with zero-point terms added and the lowest of our mechanisms for each, r²SCAN+rVV10 was off by 0.33 eV on average (15% of their mean size), and too high in 4. On the same structures the error was 0.34 eV (15%) in HSE06-D3(BJ), 0.43 eV (19%) in rev-vdW-DF2, 0.49 eV (21%) in RPBE. Of 8 differences over 0.3 eV between those cases, r²SCAN+rVV10 had the right sign in 8, and was off by 0.63 eV (39%) on average. Most of the references rest on desorption peaks with an assumed prefactor, and are uncertain by about 15%. The largest misses, on diamond, are each for one mechanism. RPBE has no dispersion term, so can put a state that dispersion binds, as it does a large adsorbed molecule, far too high. The methods' agreement is therefore also counted without it."}, {"for": ["at the two atoms of one dimer (Ge–Br and Ge–H)"], "about": "Plane-wave PAW DFT on slabs in the DFT code, with no zero-point terms. A learned potential proposed the structures, r²SCAN+rVV10 converged them, and any other method is a single point on those. This sort of step missed our check against measurements. Against 6 measured barriers to the desorption of H₂ from Si, Ge and diamond, and of HCl and HBr from Ge, with zero-point terms added and the lowest of our mechanisms for each, r²SCAN+rVV10 was off by 0.33 eV on average (15% of their mean size), and too high in 4. On the same structures the error was 0.34 eV (15%) in HSE06-D3(BJ), 0.43 eV (19%) in rev-vdW-DF2, 0.49 eV (21%) in RPBE. Of 8 differences over 0.3 eV between those cases, r²SCAN+rVV10 had the right sign in 8, and was off by 0.63 eV (39%) on average. Most of the references rest on desorption peaks with an assumed prefactor, and are uncertain by about 15%. The largest misses, on diamond, are each for one mechanism. RPBE has no dispersion term, so can put a state that dispersion binds, as it does a large adsorbed molecule, far too high. The methods' agreement is therefore also counted without it. A value “on a cluster” is a hybrid's on the slab, corrected to the named method on a cluster that is cut from it, and so isn't independent of that hybrid's."}], "members": [{"member": "at facing atoms of two dimer rows (Ge–Br and Ge–H)", "note": "Its own record lists a doubt.", "r²SCAN+rVV10": 2.63, "HSE06-D3(BJ)": 2.69, "rev-vdW-DF2": 2.52, "RPBE": 2.15}, {"member": "at neighbouring atoms of two dimers in one row (Ge–Br and Ge–H)", "r²SCAN+rVV10": 2.57, "HSE06-D3(BJ)": 2.65, "rev-vdW-DF2": 2.42, "RPBE": 2.07}, {"member": "at the two atoms of one dimer (Ge–Br and Ge–H)", "note": "Its own record lists a doubt.", "r²SCAN+rVV10": 2.4, "CCSD(T) on a cluster": 2.4, "HSE06-D3(BJ)": 2.42, "rev-vdW-DF2": 2.07, "RPBE": 1.72, "ωB97M-V": 2.48}], "agreement": {"margin": 0.03, "all methods but RPBE and CCSD(T) on a cluster": {"on_each_member's_sign": {"agree": 3, "disagree": 0}, "on_each_pair's_order": {"agree": 3, "disagree": 0}}, "all methods": {"on_each_member's_sign": {"agree": 3, "disagree": 0}, "on_each_pair's_order": {"agree": 3, "disagree": 0}}, "HSE06-D3(BJ) against r²SCAN+rVV10": {"on_each_member's_sign": {"agree": 3, "disagree": 0}, "on_each_pair's_order": {"agree": 3, "disagree": 0}, "mean_difference": 0.0533, "mean_absolute_difference_as_percent_of_the_mean_size": 2.1, "mean_absolute_difference_in_changes_between_members_as_percent_of_their_mean_size": 26.1}, "rev-vdW-DF2 against r²SCAN+rVV10": {"on_each_member's_sign": {"agree": 3, "disagree": 0}, "on_each_pair's_order": {"agree": 3, "disagree": 0}, "mean_difference": -0.197, "mean_absolute_difference_as_percent_of_the_mean_size": 7.8, "mean_absolute_difference_in_changes_between_members_as_percent_of_their_mean_size": 95.7}, "RPBE against r²SCAN+rVV10": {"on_each_member's_sign": {"agree": 3, "disagree": 0}, "on_each_pair's_order": {"agree": 3, "disagree": 0}, "mean_difference": -0.553, "mean_absolute_difference_as_percent_of_the_mean_size": 21.8, "mean_absolute_difference_in_changes_between_members_as_percent_of_their_mean_size": 87.0}}}]}